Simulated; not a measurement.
{"formula": "PdInF6", "space_group": "P-1", "property": "relaxed structure and formation energy", "method": {"name": "r²SCAN", "program": "dft", "known_error": "On oxides and halides in our tests, it missed measured formation enthalpies by 0.07 eV per atom and volumes by 1% on average. Its competing phases and elements may have used any of our builds. Put on one zero, their energies agreed within 0.13 meV per atom in nine of ten, but about one magnetic run in fifty ended in another state."}, "notes": ["A learned potential took the relaxation's first steps, and DFT finished it. No distortion of lower symmetry was looked for, except any that an order of spins or orbitals brings, so the crystal may be unstable against one.", "The hull is built from a list of measured and predicted phases of these elements, in the same method. Most of those were relaxed by a learned potential and then loosely by DFT, which in a few left the potential's cell as it was.", "In our tests the cohesive energies of 22 transition metals missed by 0.4 eV per atom on average, and a compound carries its elements' errors in proportion.", "A label such as F1 counts that element's sites, in the structure's order.", "The formation energy is relative to fcc Pd (ferromagnetic in r²SCAN, unlike the real metal; the moments lower that metal by about 10 meV per Pd atom), tetragonal In and F₂ molecules.", "Our list of phases has no other structure of this formula, so none was compared.", "Its gap is called direct or indirect in the zone of the magnetic cell, which is twice as large as the crystal's primitive cell and folds its bands.", "r²SCAN can choose the wrong magnetic order, or give one to a crystal that really has none."], "caution": "Some of these results are doubtful; see the notes after them.", "structure": {"cell": {"a": 5.029, "b": 5.09, "c": 5.563, "alpha": 89.71, "beta": 63.46, "gamma": 61.86}, "sites": [["Pd", "1a", 0, 0, 0], ["In", "1g", 0, 0.5, 0.5], ["F", "2i", 0.1456, 0.0948, 0.2445], ["F", "2i", 0.1605, 0.236, 0.7566], ["F", "2i", 0.4917, 0.4103, 0.2561]], "relaxed_in": "r²SCAN", "before_relaxation": {"source": "a calculated one from the Alexandria database", "space_group": "P-1", "cell": {"a": 5.193, "b": 5.232, "c": 5.651, "alpha": 89.77, "beta": 62.8, "gamma": 61.84}, "sites": [["Pd", "1a", 0, 0, 0], ["In", "1g", 0, 0.5, 0.5], ["F", "2i", 0.1391, 0.1003, 0.2445], ["F", "2i", 0.1532, 0.2371, 0.756], ["F", "2i", 0.4912, 0.4023, 0.2563]]}}, "values": {"formation_energy_eV_per_atom": -2.093, "energy_above_hull_meV_per_atom": 50, "cohesive_energy_eV_per_atom": 3.56, "band_gap_eV": 0.91, "gap_is_direct": true, "least_direct_gap_eV": 0.91, "density_g_per_cm3": 5.13, "volume_Å3_per_atom": 13.56, "magnetic_order": "antiferromagnetic", "kind_of_order_is_decided_in_this_method": true, "net_moment_μB_per_formula_unit": 0.0, "dimensions_of_bonding": 3, "is_polar": false, "nearest_neighbours_Å": {"Pd–F": 1.96, "In–F": 2.03}, "neighbours": {"Pd": "6 F (4 at 1.96 and 2 at 2.16 Å)", "In": "6 F (2 at 2.03 and 4 at 2.12 Å) [InF₆ octahedron]", "F1": "1 Pd at 1.96 Å and 1 In at 2.12 Å (Pd–F–In 136°)", "F2": "1 Pd at 1.96 Å and 1 In at 2.12 Å (Pd–F–In 134°)", "F3": "1 In at 2.03 Å and 1 Pd at 2.16 Å (In–F–Pd 135°)"}, "shortest_distances_of_other_pairs_Å": {"Pd–In": 3.76}, "lowest_mixture_of_other_formulas": [{"formula": "InF3", "space_group": "R-3c", "share_of_atoms": 0.5, "formation_energy_eV_per_atom": -2.804, "structure_is_from": "the Materials Project"}, {"formula": "PdF3", "space_group": "R-3", "share_of_atoms": 0.5, "formation_energy_eV_per_atom": -1.483, "structure_is_from": "our own calculations"}], "energy_above_that_mixture_meV_per_atom": 50}, "notes_on_the_results": {"notes": ["Through its 6 F, Pd shares corners with 6 In. Through its 6 F, In shares corners with 6 Pd.", "Without a U, the gap in r²SCAN of a compound with moments on an open d shell can be several times too narrow."]}, "run_times": {"relaxation_and_ground_state": ["The learned potential PET-MAD, first guess at the structure, which DFT may not use (8 atoms): 16 s on 4 vCPUs (AMD EPYC).", "r²SCAN single point, 8 runs (8 atoms): from 10 s (5×5×5 k-mesh, light settings) to 18 s (144 k-points, spin-polarised, light settings) on 4 vCPUs (AMD EPYC), summing to 1.9 min.", "r²SCAN single point, 9 runs (spin-polarised): from 6 s (16 atoms, 72 k-points, light settings) to 19 s (16 atoms, 192 k-points) on 16 vCPUs (AMD EPYC), summing to 88 s.", "r²SCAN relaxation, 3 runs (8 atoms, spin-polarised): from 16 s (384 k-points, 2 steps) to 22 s (180 k-points, 10 steps) on 16 vCPUs (AMD EPYC), summing to 55 s.", "r²SCAN single point with band energies, 2 runs (16 atoms, 192 k-points, spin-polarised): 19 s (bands at 7 k-points) and 39 s (bands at 304 k-points) on 16 vCPUs (AMD EPYC).", "Together these used 62 vCPU-minutes."]}}